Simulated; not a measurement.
{"material": "amorphous Si₈₃Ba₁₇ oxide", "family": "silicate glasses and oxynitrides", "design": {"base": "Si", "second": "Ba", "second_percent": 17, "third": null, "third_percent": 0, "fourth": null, "fourth_percent": 0, "nitrogen": 0}, "nominal_atomic_percent": {"Ba": 6.01, "O": 64.66, "Si": 29.33}, "method": "One cell of this glass, which learned potentials quenched from the melt and DFT then relaxed. One cell's values scatter about the glass's. Springs kept the hot anions from pairing. So fast a quench leaves more disorder than a real glass has, and the composition may really crystallise or unmix. VASP then calculated the cells in r²SCAN+rVV10 at one k-point, without spin. A cell counts as relaxed if no force is over 0.15 eV/Å. A learned potential proposes how the ions follow a strain or a field, and directions in which it slides are pinned. That can leave one cell's modulus a fifth too high. The moduli are Voigt's averages, an upper bound. Neighbours are counted within 1.32 times the cation's usual distance to its three nearest anions, and their means are over the cations. The mean bond length averages each kind of bond's median. The formation energy is from the elements' crystals and molecules, whose runs had their own cutoff and k-meshes, with no correction. The electrons' responses are plain r²SCAN's. The spectrum is of independent electrons on a finer mesh, with the empty bands raised by HSE06's shift. Tauc's line is fitted where α is 30,000 to 200,000 per cm, and no gap is given where it ends well below the cells' lowest transitions. The index is at 633 nm, from ε∞ in a finite field, with that spectrum's dispersion.", "check_against_measurements": {"summary": "Against measurements on dense films and bulk glasses of oxides and oxynitrides, this method's mean error, and its root-mean-square error in a change, were: density 1% low and 5% (45 cases); Young's modulus 18% low and 21% (29 cases); index 1% high and 3% (34 cases); dielectric constant κ 3% low and 37% (76 cases); Tauc gap 13% low and 23% (31 cases, and 1 with no value). Over amorphous materials of all sorts, they were 1% high and 2% for 50 bond lengths, and 1% high and 13% for 53 coordination numbers. No formation energy or thermal conductivity was compared.", "properties": {"density": {"bar": "met", "least_change_taken_as_resolved": "12%"}, "Young's modulus": {"bar": "missed, with an error in a change of 21% (23% among films), against a bar of 11% and 64% for predicting no change", "least_change_taken_as_resolved": "26%"}, "refractive index": {"bar": "missed, with an error in a change of 4.1% among films, against a bar of 3.5% and 19% for predicting no change", "least_change_taken_as_resolved": "7%"}, "dielectric constant κ": {"bar": "missed, with an error in a change of 37% (45% among films), against a bar of 15% and 90% for predicting no change", "least_change_taken_as_resolved": "45%"}, "Tauc gap": {"bar": "missed, with an error in a change of 23%, against a bar of 9% and 39% for predicting no change", "least_change_taken_as_resolved": "26%"}, "mean bond length": {"bar": "missed, with an error in a change of 2.7% among films, against a bar of 2% and 22% for predicting no change", "least_change_taken_as_resolved": "4%"}, "mean coordination number": {"bar": "missed, with an error in a change of 13% (15% among films), against a bar of 10% and 69% for predicting no change", "least_change_taken_as_resolved": "17%"}}}, "atoms_in_the_cell": {"Ba": 6, "O": 64, "Si": 29}, "density_g_per_cm3": 2.817, "youngs_modulus_gpa": 56.741, "mean_coordination": 4.571, "mean_bond_length_angstrom": 1.968, "formation_energy_ev_per_atom": -3.033, "static_dielectric_constant": 5.685, "refractive_index": 1.523, "tauc_gap_ev": 6.164, "bulk_modulus_gpa": 35.32, "shear_modulus_gpa": 23.023, "electronic_dielectric_constant": 2.288, "hse06_gap_between_levels_at_gamma_ev": 4.751, "failures": [], "structure_from_the_learned_potential": {"cubic_cell_side_angstrom": 11.639, "positions_angstrom": {"Ba": [[10.171, 2.09, 9.22], [7.623, 4.024, 11.544], [8.665, 8.124, 5.649], [4.438, 4.934, 2.267], [2.46, 4.545, 9.857], [5.875, 0.744, 9.172]], "O": [[11.31, 10.355, 3.33], [2.219, 9.118, 8.058], [8.193, 5.684, 6.379], [2.933, 2.244, 7.4], [6.228, 4.371, 4.588], [6.414, 11.436, 6.536], [7.558, 4.059, 8.427], [6.236, 8.14, 5.202], [5.655, 6.375, 0.785], [5.36, 8.201, 2.68], [2.557, 0.037, 8.656], [9.876, 6.202, 11.38], [0.506, 8.111, 2.153], [9.994, 4.883, 8.3], [10.084, 3.638, 11.352], [5.668, 5.793, 9.262], [4.347, 9.959, 6.859], [1.299, 2.242, 9.572], [2.734, 8.376, 0.97], [8.305, 2.636, 4.214], [8.231, 0.569, 8.156], [3.987, 3.168, 5.115], [5.358, 3.247, 9.562], [10.693, 1.478, 5.139], [7.786, 9.584, 7.881], [1.396, 6.04, 5.098], [4.08, 0.624, 5.679], [9.951, 11.385, 10.705], [3.071, 9.9, 10.451], [9.685, 8.84, 2.053], [6.61, 3.525, 2.211], [10.58, 6.511, 4.071], [2.134, 9.56, 3.489], [8.447, 5.092, 3.275], [3.781, 7.355, 10.342], [5.19, 10.382, 4.303], [0.499, 1.161, 7.332], [7.485, 9.56, 3.304], [8.979, 10.697, 5.892], [5.227, 4.388, 7.103], [10.556, 3.936, 4.358], [10.37, 8.802, 10.942], [7.547, 10.269, 10.373], [5.105, 9.012, 0.238], [9.268, 3.165, 6.602], [0.026, 10.346, 0.784], [8.454, 7.72, 9.678], [7.447, 8.337, 0.995], [10.962, 6.671, 6.632], [10.707, 5.0, 1.91], [8.327, 10.889, 1.123], [0.888, 11.043, 5.476], [7.752, 1.228, 10.984], [0.778, 5.105, 11.54], [1.03, 5.252, 8.094], [4.215, 7.407, 7.789], [1.732, 1.805, 5.109], [2.963, 8.056, 5.68], [0.284, 8.489, 5.092], [0.555, 10.371, 9.77], [4.061, 5.69, 5.012], [11.021, 7.108, 9.153], [2.789, 7.034, 3.205], [5.995, 8.443, 9.392]], "Si": [[10.079, 5.128, 3.357], [8.213, 9.46, 1.87], [3.454, 8.651, 7.092], [11.076, 10.23, 10.923], [5.899, 7.903, 1.159], [8.707, 4.568, 7.316], [6.039, 9.025, 3.931], [8.009, 11.076, 7.048], [7.406, 3.845, 3.554], [5.056, 10.976, 5.795], [2.091, 8.305, 2.435], [11.17, 9.415, 2.023], [0.468, 0.957, 5.708], [0.024, 6.891, 5.216], [2.835, 6.714, 4.821], [0.777, 9.871, 4.394], [11.261, 5.919, 8.067], [1.8, 1.461, 8.316], [9.691, 2.762, 5.084], [4.969, 7.235, 9.201], [4.943, 4.414, 5.54], [5.946, 4.331, 8.567], [3.647, 8.67, 11.32], [8.363, 11.427, 11.221], [7.515, 9.003, 9.351], [2.067, 10.243, 9.217], [10.887, 4.923, 0.262], [9.932, 7.391, 10.3], [3.189, 1.946, 5.809]]}}, "structure_relaxed_by_dft": {"cubic_cell_side_angstrom": 11.62, "positions_angstrom": {"Ba": [[10.157, 2.107, 9.22], [7.581, 4.049, 11.524], [8.65, 8.107, 5.656], [4.41, 4.868, 2.286], [2.468, 4.552, 9.853], [5.872, 0.763, 9.122]], "O": [[11.293, 10.342, 3.329], [2.213, 9.103, 8.034], [8.171, 5.665, 6.367], [2.942, 2.249, 7.403], [6.224, 4.374, 4.584], [6.438, 11.419, 6.487], [7.548, 4.026, 8.418], [6.214, 8.108, 5.212], [5.639, 6.323, 0.776], [5.347, 8.148, 2.681], [2.555, 0.042, 8.652], [9.827, 6.195, 11.354], [0.499, 8.094, 2.15], [9.964, 4.888, 8.309], [10.045, 3.635, 11.333], [5.704, 5.799, 9.244], [4.364, 9.951, 6.867], [1.31, 2.251, 9.582], [2.721, 8.347, 0.96], [8.291, 2.634, 4.219], [8.233, 0.582, 8.129], [3.986, 3.179, 5.119], [5.332, 3.255, 9.565], [10.687, 1.476, 5.126], [7.775, 9.584, 7.847], [1.397, 6.035, 5.103], [4.095, 0.633, 5.676], [9.924, 11.377, 10.693], [3.061, 9.866, 10.43], [9.665, 8.83, 2.045], [6.588, 3.51, 2.212], [10.555, 6.512, 4.069], [2.132, 9.546, 3.478], [8.433, 5.084, 3.26], [3.781, 7.323, 10.319], [5.158, 10.337, 4.294], [0.508, 1.169, 7.334], [7.459, 9.529, 3.306], [9.024, 10.683, 5.882], [5.224, 4.387, 7.104], [10.543, 3.937, 4.349], [10.336, 8.795, 10.922], [7.534, 10.255, 10.344], [5.099, 8.972, 0.244], [9.273, 3.159, 6.599], [0.029, 10.332, 0.779], [8.438, 7.714, 9.631], [7.435, 8.297, 0.997], [10.936, 6.656, 6.63], [10.697, 5.004, 1.899], [8.288, 10.865, 1.118], [0.9, 11.025, 5.479], [7.717, 1.235, 10.957], [0.753, 5.124, 11.484], [1.025, 5.212, 8.068], [4.207, 7.384, 7.765], [1.741, 1.805, 5.105], [2.963, 8.066, 5.659], [0.286, 8.479, 5.096], [0.543, 10.354, 9.742], [4.063, 5.698, 5.012], [11.016, 7.1, 9.146], [2.783, 7.018, 3.199], [5.972, 8.45, 9.359]], "Si": [[10.065, 5.129, 3.345], [8.186, 9.435, 1.87], [3.459, 8.643, 7.076], [11.05, 10.222, 10.9], [5.889, 7.85, 1.16], [8.694, 4.553, 7.311], [6.015, 8.981, 3.931], [8.026, 11.069, 7.018], [7.394, 3.837, 3.549], [5.064, 10.957, 5.781], [2.087, 8.285, 2.427], [11.15, 9.402, 2.02], [0.473, 0.958, 5.711], [0.02, 6.882, 5.216], [2.834, 6.714, 4.816], [0.779, 9.858, 4.394], [11.244, 5.904, 8.062], [1.807, 1.47, 8.321], [9.684, 2.758, 5.076], [4.969, 7.223, 9.175], [4.944, 4.427, 5.54], [5.942, 4.326, 8.563], [3.642, 8.637, 11.298], [8.333, 11.416, 11.202], [7.496, 9.0, 9.314], [2.062, 10.224, 9.198], [10.85, 4.925, 0.251], [9.906, 7.383, 10.275], [3.196, 1.951, 5.812]]}}, "run_times": ["melt and quench on the learned potential PET-MAD-S 1.6 (with VASP's single points, to correct its pressure), 6 runs (99 atoms): 6,414 to 7,757 s each on 4 vCPUs (AMD EPYC).", "r²SCAN+rVV10 relaxation in VASP, 6 runs (99 atoms): 359 to 2,047 s each on 16 vCPUs (AMD EPYC, Intel Xeon).", "r²SCAN response to a field in VASP, 4 runs (99 atoms): 1,266 to 3,124 s each on 16 vCPUs (AMD EPYC, Intel Xeon).", "r²SCAN response to a field in VASP (again, by damped steps, as the Born charges had missed their sum rule), 3 runs (99 atoms): 2,363 to 4,620 s each on 16 vCPUs (AMD EPYC).", "r²SCAN+rVV10 force constants in VASP, 4 runs (99 atoms): 563 to 1,039 s each on 16 vCPUs (AMD EPYC).", "r²SCAN+rVV10 elastic constants in VASP, 6 runs (99 atoms): 1,166 to 1,891 s each on 16 vCPUs (AMD EPYC).", "HSE06 levels in VASP, 4 runs (99 atoms): 195 to 271 s each on 16 vCPUs (AMD EPYC, Intel Xeon).", "r²SCAN optical spectrum in VASP, 4 runs (99 atoms): 754 to 1,444 s each on 16 vCPUs (AMD EPYC)."]}